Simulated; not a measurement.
{"formula": "Hf3PdN", "space_group": "Cmcm", "property": "optical response and colour of a metal", "method": {"name": "r²SCAN", "program": "dft", "known_error": "In our tests on 21 metals, its reflectance near 633 nm missed the measured one by 4 percentage points in the median, but by 19 to 28 in copper, TiN and AuAl₂, and in an earlier test by 38 in VN."}, "notes": ["The spectrum is that of independent particles, without local fields or spin–orbit coupling. The free electrons' damping isn't calculated, but taken as 0.1 eV. The transitions between bands are smeared by 0.1 eV, and their lifetimes, which would smooth peaks and dips, are left out.", "A reflectance is a flat surface's at normal incidence, and the colour is that of its mirror reflection in daylight. They and ε are means over polarisations. The film is free-standing and has that mean ε, and the sunlight is AM1.5G. The sphere is far smaller than the wavelength, and a value for a range is a mean over photon energy.", "The lowest plasmon is taken as the first energy at which ε₁ rises through zero with an ε₂ under 2, or under 5 if that zero is sharp. The strongest peak of energy loss can lie far higher. Over 8 eV ε₁ often grazes zero, so the plasmon can be many eV wide, and another zero could have counted. Its energy hasn't been tested against measurement."], "values": {"unscreened_plasma_energy_of_free_electrons_eV": 3.32, "least_unscreened_plasma_energy_over_polarisations_eV": 2.85, "polarisation_of_plasmon_and_onset": "along a", "lowest_plasmon_eV": 15.62, "interband_onset_eV": null, "reflectance_percent": {"450 nm": 47, "550 nm": 52, "633 nm": 54, "650 nm": 54}, "permittivity_at_633_nm": {"ε1": -0.29, "ε2": 20}, "interband_ε2": {"0.5 eV": 44, "0.75 eV": 36, "1 eV": 28, "1.25 eV": 30, "1.5 eV": 24, "2 eV": 19, "3 eV": 8.7, "5 eV": 8.7}, "plasmonic_quality_−ε1/ε2_at_633_nm": 0.01, "colour_CIELAB": {"L*": 78, "a*": -1, "b*": 5, "C*": 5}, "sunlight_absorbed_by_an_opaque_piece_percent": 46, "daylight_through_a_10_nm_film_percent": 26, "width_of_hyperbolic_range_eV": 0.0, "absorption_of_a_small_sphere_in_water_um2_per_um3": {"400 to 700 nm": 20, "700 to 1350 nm": 5.1}, "mean_interband_ε2_from_800_to_2500_nm": 32}, "structure": {"cell": {"a": 3.289, "b": 11.321, "c": 8.827}, "sites": [["Hf", "4c", 0, 0.053, 0.25], ["Hf", "8f", 0, 0.3713, 0.0551], ["Pd", "4c", 0, 0.7501, 0.25], ["N", "4a", 0, 0, 0]], "relaxed_in": "r²SCAN", "starting_structure": "a calculated one, made by putting other elements into a structure from the Materials Project or the Crystallography Open Database and relaxing it with the learned potential PET-OMat"}, "ground_state": {"method": "r²SCAN", "program": "dft", "energy_above_hull_meV_per_atom": 0, "magnetic_order": "none"}, "notes_on_the_results": {"notes": ["The free electrons' plasma energy is 3.32 eV (3.8 along a, 3.3 along b and 2.8 along c). The plasmon is given for light polarised along a, where the crystal conducts best. That polarisation's ε₁ first rises through zero at 1.06 eV, but with an ε₂ of 35 that is too damped to count as a plasmon. The lowest zero that is sharp, or has little loss, is the plasmon at 15.62 eV.", "Up to 8 eV, the mean ε₂ of the transitions between bands has a local peak of 9.0 at 5.2 eV. For light polarised along a, the ε₂ of the transitions between bands is already over 1 at 0.3 eV, the lowest energy that is looked at, so no onset is given. A clear window, in which it stays under 1 just above the plasmon, is looked for only where the plasmon lies under 5 eV.", "At 633 nm, by axis, ε is −3.4 + 19i along a, 1.4 + 22i along b and 1.2 + 18i along c. Depending on the polarisation, it reflects 56% along a, 54% along b and 51% along c, a contrast of 5 points.", "The absorption of a small sphere of it in water has no strong, clear peak between 0.5 and 5 eV, but rises to 42 μm² per μm³ by 5 eV. The sphere's plasmon needs ε₁ near −3.5 and a small ε₂.", "From 1.14 eV to 2.07 eV, ε₁ is negative for one polarisation and positive for another, and that is the widest of several such stretches. But to count as hyperbolic it has to be larger in size than ε₂ in both, and no such range is 0.05 eV wide. Within that stretch it comes nearest at 1.40 eV, where ε is −6.9 + 28i along a, 7.7 + 28i along b and 4.4 + 23i along c."]}, "run_times": {"this_property": ["r²SCAN single point with independent-particle optics (10 atoms, 432 k-points, 216-point k-mesh for the optics, 193 bands, k·p interpolation between the k-points): 2.6 min on 4 vCPUs (AMD EPYC)."]}}